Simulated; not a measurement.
{"formula": "Sr3Zn4Ga2", "space_group": "C2/m", "property": "orbital make-up of the electronic states", "method": {"name": "r²SCAN, with Löwdin's projections of the states", "program": "our DFT code", "known_error": "In our tests on 61 crystals, our DFT code and VASP agreed within 0.05 eV on a centre and 1 point on a share nine times in ten, but another choice of orbitals often changes a share by 10 to 60% of itself, and typically moves a centre by 0.1 eV, or by 0.3 for an early metal's d and 0.7 for a metal's p."}, "notes": ["Our DFT code projects the states on free atoms' orbitals, made orthogonal by Löwdin's method, and our own script averages over energy, so counts and shares are approximate.", "A shell's centre is the mean energy of the middle 80% of its filled states, over all its element's atoms, and its marks are the means around their 10% and 90% points. Its count includes its share of the bonds, so a formally empty shell has one too.", "In our tests against measurement (in arXiv:1505.05245 and arXiv:2007.11150), r²SCAN put the d states of Zn and Cd 1.6 to 3.2 eV too high.", "Energies are from the Fermi level, and states are counted down to −17 eV. A shell may have gaps between its marks, so its centre is a mean and needn't be a level. Weight in a distant band can pull a mark far out, and the centre too.", "Densities of states are of both spins, and are converged to about 5%, except beside narrow peaks and in dips. Those at the Fermi level are averaged over about 0.1 eV, so beside a steep edge they take in its tail.", "The rest of the states lies in shells that aren't named, such as most elements' outer s, or in no orbital, as between the atoms. Most metals' empty p shells aren't projected on, so their neighbours' counts and shares take in part of that weight.", "The empty d shell of Sr is projected on for the shares, and not for the counts.", "The d shell of Sr is wide enough to take in part of the neighbours' states, so its weight at the Fermi level can be too high."], "structure": {"cell": {"a": 11.512, "b": 4.504, "c": 8.931, "beta": 104.56}, "sites": [["Sr", "2a", 0, 0, 0], ["Sr", "4i", 0.3337, 0, 0.3357], ["Zn", "4i", 0.0569, 0, 0.387], ["Zn", "4i", 0.2823, 0, 0.9445], ["Ga", "4i", 0.3928, 0, 0.7232]], "relaxed_in": "r²SCAN", "starting_structure": "a calculated one from the Alexandria database"}, "values": {"filled_shells": {"Zn 3d": {"electrons_per_atom": 10.0, "centre_eV": -7.29, "lower_mark_eV": -7.6, "upper_mark_eV": -7.0}, "Ga 4s": {"electrons_per_atom": 1.7, "centre_eV": -5.95, "lower_mark_eV": -7.8, "upper_mark_eV": -2.5}, "Ga 4p": {"electrons_per_atom": 3.5, "centre_eV": -1.5, "lower_mark_eV": -4.5, "upper_mark_eV": -0.2}}, "states_at_the_fermi_level_per_eV_per_atom": 0.58, "mean_states_per_eV_per_atom_in_ranges_from_the_fermi_level": {"−1.5 to 0 eV": 0.56, "−0.3 to 0 eV": 0.63, "0 to 0.3 eV": 0.52, "0 to 1.5 eV": 0.5}, "shares_at_the_fermi_level_percent": {"Ga 4p": 42, "Sr 4d": 35, "Zn 3d": 1, "Ga 4s": 1, "the rest": 22}, "states_at_the_fermi_level_per_eV_per_atom_of_its_element": {"Sr 4d": 0.6, "Zn 3d": 0.011, "Ga 4s": 0.02, "Ga 4p": 1.11}}, "ground_state": {"method": "r²SCAN", "program": "our DFT code", "energy_above_hull_meV_per_atom": 6, "magnetic_order": "none"}, "notes_on_the_results": {"notes": ["Within 1.5 eV of the Fermi level the density of states, per eV and atom and averaged over about 0.1 eV, is highest (0.70) at −0.55 eV. Within 1.5 eV of the Fermi level it is lowest (0.36) at the lower end of that range."]}, "run_times": {"this_property": ["Our DFT code, r²SCAN single point with density of states, 2 runs (9 atoms, 324 k-points, 2,048-point k-mesh for the density of states): 46 to 47 s each on 16 vCPUs (AMD EPYC).", "Of these, the runs added for the analysis of the shells (methods run: r²SCAN) used 12 vCPU-minutes.", "Of these, the runs added for the analysis of the Fermi level (methods run: r²SCAN) used 13 vCPU-minutes.", "A calculation may also rest on runs that weren't added for it."]}}